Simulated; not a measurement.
{"formula": "CsRbSe5", "space_group": "Cm", "property": "orbital make-up of the electronic states", "method": {"name": "r²SCAN+rVV10, with Löwdin's projections of the states", "program": "our DFT code", "known_error": "In our tests on 61 crystals, our DFT code and VASP agreed within 0.05 eV on a centre and 1 point on a share nine times in ten, but another choice of orbitals often changes a share by 10 to 60% of itself, and typically moves a centre by 0.1 eV, or by 0.3 for an early metal's d and 0.7 for a metal's p."}, "notes": ["Our DFT code projects the states on free atoms' orbitals, made orthogonal by Löwdin's method, and our own script averages over energy, so counts and shares are approximate.", "A shell's centre is the mean energy of the middle 80% of its filled states, over all its element's atoms, and its marks are the means around their 10% and 90% points. Its count includes its share of the bonds, so a formally empty shell has one too.", "Energies are from the valence-band top, and states are counted down to −17 eV. A shell may have gaps between its marks, so its centre is a mean and needn't be a level. Weight in a distant band can pull a mark far out, and the centre too.", "The shares of the highest filled and the lowest empty state are means over any states that are degenerate with them. Those within 0.3 eV can differ, since a flatter band nearby can outweigh that state.", "The rest of the states lies in shells that aren't named, such as most elements' outer s, or in no orbital, as between the atoms. Most metals' empty p shells aren't projected on, so their neighbours' counts and shares take in part of that weight.", "The empty d shell of Cs isn't projected on, so the other atoms' shares take in part of that weight.", "These states are calculated without spin–orbit coupling, which would split Cs 5p, Rb 4p and Se 4p.", "The remaining notes are on the crystal's structure and ground state.", "The gap in r²SCAN+rVV10 is typically 20 to 30% too narrow, by our tests."], "values": {"filled_shells": {"Cs 5p": {"electrons_per_atom": 6.0, "centre_eV": -8.38, "lower_mark_eV": -8.5, "upper_mark_eV": -8.0}, "Rb 4p": {"electrons_per_atom": 6.0, "centre_eV": -11.2, "lower_mark_eV": -11.4, "upper_mark_eV": -11.0}, "Se 4p": {"electrons_per_atom": 4.4, "centre_eV": -2.76, "lower_mark_eV": -6.2, "upper_mark_eV": -0.5}}, "shares_within_0.3_eV_of_the_valence_band_top_percent": {"Se 4p": 94, "the rest": 6}, "shares_within_0.3_eV_of_the_conduction_band_bottom_percent": {"Se 4p": 82, "the rest": 18}, "shares_of_the_highest_filled_state_percent": {"Se 4p": 99, "the rest": 1}, "shares_of_the_lowest_empty_state_percent": {"Se 4p": 85, "the rest": 15}}, "structure": {"cell": {"a": 11.301, "b": 8.588, "c": 5.172, "beta": 116.88}, "sites": [["Cs", "2a", 0, 0, 0], ["Rb", "2a", 0.3642, 0, 0.7259], ["Se", "2a", 0.6806, 0, 0.367], ["Se", "4b", 0.1037, 0.2788, 0.6216], ["Se", "4b", 0.2623, 0.2754, 0.1132]], "relaxed_in": "r²SCAN+rVV10", "starting_structure": "a calculated one from the Open Quantum Materials Database"}, "ground_state": {"method": "r²SCAN+rVV10", "program": "our DFT code", "energy_above_hull_meV_per_atom": 13, "magnetic_order": "none"}, "notes_on_the_results": {"notes": ["The highest energy at which Cs 5p holds most of the states is −8.21 eV, and the next band begins 2.90 eV above that. The highest energy at which Rb 4p holds most of the states is −10.96 eV, with no empty range between that and the next filled states."]}, "run_times": {"this_property": ["Our DFT code, r²SCAN+rVV10 single point with density of states (7 atoms, 96 k-points, 972-point k-mesh for the density of states): 49 s on 16 vCPUs (Intel Xeon)."]}}